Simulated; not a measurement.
{"formula": "Tl3In3SnBr8", "space_group": "R-3m", "property": "electric field gradients and quadrupole couplings", "method": {"name": "r²SCAN+rVV10", "program": "dft", "known_error": "In our tests on 74 crystals, 83 quadrupole couplings of various elements lay typically 10% from the measured ones, and within 25% four times in five, though small ones can be far off."}, "notes": ["The gradients are for atoms at rest. Vzz is the tensor's principal value of largest size. A coupling is the size of eQVzz/h, for the isotope's tabulated quadrupole moment Q (Stone, IAEA, INDC(NDS)-0833, 2021). A site's number counts its element's sites in the structure's order.", "Spin–orbit coupling is left out, which can move the gradients at and beside Tl, In and Sn. In our tests it moved some heavy elements' by next to nothing, and Bi's in Bi₂Se₃ by over half.", "We haven't compared a gradient at Tl with measurement, so the known error doesn't cover it.", "The remaining notes are on the crystal's structure and ground state.", "Without spin–orbit coupling, the gap in r²SCAN+rVV10 of a halide of Tl or Pb is typically about 10% too narrow.", "With spin–orbit coupling a gap in r²SCAN+rVV10 is usually too narrow, so it needn't be nearer the real one than the gap without."], "values": {"sites": {"Tl": {"Vzz_1e21_V_per_m2": 4.17, "asymmetry": 0.51}, "In": {"Vzz_1e21_V_per_m2": 1.59, "asymmetry": 0.47, "isotope": "115In", "quadrupole_coupling_size_MHz": 29.6, "highest_NQR_line_MHz": 4.85}, "Sn": {"Vzz_1e21_V_per_m2": 0.038, "asymmetry": 0.0}, "Br1": {"Vzz_1e21_V_per_m2": 0.128, "asymmetry": 0.0, "Vzz_axis": "along c", "isotope": "79Br", "quadrupole_coupling_size_MHz": 0.954, "highest_NQR_line_MHz": 0.477}, "Br2": {"Vzz_1e21_V_per_m2": 4.48, "asymmetry": 0.03, "Vzz_axis": "towards a neighbouring Sn", "isotope": "79Br", "quadrupole_coupling_size_MHz": 33.5, "highest_NQR_line_MHz": 16.7}}}, "structure": {"cell": {"a": 9.255, "c": 22.788}, "sites": [["Tl", "9d", 0.5, 0, 0.5], ["In", "9e", 0.5, 0, 0], ["Sn", "3a", 0, 0, 0], ["Br", "6c", 0, 0, 0.2508], ["Br", "18h", 0.1535, 0.8465, 0.076]], "relaxed_in": "r²SCAN+rVV10", "starting_structure": "a calculated one from the Alexandria database"}, "ground_state": {"method": "r²SCAN+rVV10", "program": "dft", "energy_above_hull_meV_per_atom": 83, "magnetic_order": "none"}, "notes_on_the_results": {"notes": ["By Löwdin's projections, Br1's p orbital along the axis of Vzz holds 1.78 electrons, and the two across it 1.78 each on average; Br2's p orbital along the axis of Vzz holds 1.77 electrons, and the two across it 1.79 each on average. These counts move charge from anions to cations, so they compare only between sites with like neighbours, and to about 0.03 electron. In our tests an imbalance of under 0.2 electron followed the gradient poorly."]}, "run_times": {"this_property": ["r²SCAN+rVV10 single point with electric field gradients (15 atoms, 4×4×4 k-mesh): 53 s on 4 vCPUs (Intel Xeon).", "r²SCAN+rVV10 single point (15 atoms, 4×4×4 k-mesh): 64 s on 4 vCPUs (Intel Xeon).", "Together these used 7.8 vCPU-minutes."]}}